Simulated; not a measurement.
{"formula": "HfNBr", "space_group": "Pmmn", "property": "electric field gradients and quadrupole couplings", "method": {"name": "r²SCAN+rVV10", "program": "dft", "known_error": "In our tests on 74 crystals, 83 quadrupole couplings of various elements lay typically 10% from the measured ones, and within 25% four times in five, though small ones can be far off."}, "notes": ["The gradients are for atoms at rest. Vzz is the tensor's principal value of largest size. A coupling is the size of eQVzz/h, for the isotope's tabulated quadrupole moment Q (Stone, IAEA, INDC(NDS)-0833, 2021).", "Spin–orbit coupling is left out, which can move the gradients at and beside Hf. In our tests it moved some heavy elements' by next to nothing, and Bi's in Bi₂Se₃ by over half.", "The remaining notes are on the crystal's structure and ground state.", "A real form can lie above another if it is made at high pressure or temperature. DFT can also misrank two forms, as r²SCAN puts rutile above anatase, and hcp Co above bcc.", "The gap in r²SCAN+rVV10 is typically 20 to 30% too narrow, by our tests."], "caution": "Some of these results are doubtful; see the notes after them.", "structure": {"origin_choice": 2, "cell": {"a": 3.558, "b": 4.099, "c": 8.638}, "sites": [["Hf", "2a", 0.25, 0.25, 0.0998], ["N", "2b", 0.25, 0.75, 0.0354], ["Br", "2b", 0.25, 0.75, 0.6605]], "relaxed_in": "r²SCAN+rVV10", "starting_structure": "a measured one from the Crystallography Open Database"}, "values": {"sites": {"Hf": {"Vzz_1e21_V_per_m2": 25.0, "asymmetry": 0.53, "isotope": "177Hf", "quadrupole_coupling_size_MHz": 2038, "highest_NQR_line_MHz": 424}, "N": {"Vzz_1e21_V_per_m2": 0.68, "asymmetry": 0.93, "isotope": "14N", "quadrupole_coupling_size_MHz": 0.335, "highest_NQR_line_MHz": 0.328}, "Br": {"Vzz_1e21_V_per_m2": -10.6, "asymmetry": 0.2, "Vzz_axis": "along b", "isotope": "79Br", "quadrupole_coupling_size_MHz": 79.5, "highest_NQR_line_MHz": 40.0}}}, "ground_state": {"method": "r²SCAN+rVV10", "program": "dft", "energy_above_hull_meV_per_atom": 22, "magnetic_order": "none"}, "notes_on_the_results": {"notes": ["By Löwdin's projections, Br's p orbital along the axis of Vzz holds 1.86 electrons, and the two across it 1.75 each on average. These counts move charge from anions to cations, so they compare only between sites with like neighbours, and to about 0.03 electron. In our tests an imbalance of under 0.2 electron followed the gradient poorly.", "Where the asymmetry is near 1, Vzz's sign and axis say little.", "The remaining notes are on the crystal's structure and ground state.", "The crystal lies 22 meV per atom above another structure of this formula, one from the Materials Project in space group R-3m."]}, "run_times": {"this_property": ["r²SCAN+rVV10 single point with electric field gradients (6 atoms, 336 k-points): 12 s on 4 vCPUs (AMD EPYC).", "r²SCAN+rVV10 single point (6 atoms, 336 k-points): 14 s on 4 vCPUs (AMD EPYC).", "Together these used 1.7 vCPU-minutes."]}}